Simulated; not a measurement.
{"formula": "Ca2NiAl3", "space_group": "P6_3/mmc", "property": "surface energy and work function", "of": {"face": "(1 0 -1 1)", "terminations": ["Al, with Ni at 0.29 Å beneath it as cut", "Ca, with Ca at 0.70 Å and 2 Al at 1.26 Å beneath it as cut"]}, "method": {"name": "r²SCAN on a slab", "program": "dft", "known_error": "In our r²SCAN tests, work functions were 0.2 eV too low on average and up to 0.7 (37 faces of 16 crystals), and five elements' mean surface energies within 21% of measurement; compounds' are untested."}, "notes": ["The slab has no spin, so any moment that Ni would take up at the face is left out.", "The surface stress is rough: in our test on one face of a metal, it went from 0.8 to 1.9 N/m with the mesh and the thickness.", "The cut breaks 25.4 Ca–Al (3.13 to 3.25 Å), 9.1 Ca–Ca (3.32 to 3.37 Å), 9.1 Ca–Ni (3.26 Å), 7.3 Al–Al (2.67 to 2.92 Å) and 5.4 Ni–Al (2.64 Å) bonds per nm², for the two new faces together.", "The slab's two sides differ, so its energy and stress are their means, and any pair of numbers is in the order of the terminations.", "The slab is bare and stoichiometric. A learned potential (PET-OMat) chose its cut and starting positions, from which r²SCAN relaxed it, with its middle held. A reconstruction may have been missed, and no other thickness was tried."], "values": {"mean_surface_energy_J_per_m2": 1.11, "work_function_eV": [3.65, 2.19], "mean_tensile_surface_stress_averaged_over_directions_N_per_m": 1.3, "outer_atoms_move_out_from_slab_middle_A": [{"Al": -0.17}, {"Ca": -0.02}]}, "structure": {"cell": {"a": 5.591, "c": 8.58}, "sites": [["Ca", "4f", "1/3", "2/3", 0.0567], ["Ni", "2a", 0, 0, 0], ["Al", "6h", 0.841, 0.682, 0.25]], "relaxed_in": "r²SCAN", "starting_structure": "a calculated one from the Alexandria database", "slab": {"atoms": 36, "thickness_A": 12.7, "surface_cell": {"a": 5.59, "b": 10.24, "gamma": 74.2}}}, "ground_state": {"method": "r²SCAN", "program": "dft", "energy_above_hull_meV_per_atom": 36, "magnetic_order": "none"}, "notes_on_the_results": {"notes": ["Another cut of this face gives 1.11 J/m², as the mean of its two sides.", "Another cut of this face gives 1.12 J/m²."]}, "run_times": {"this_property": ["The learned potential PET-OMat, first guess at the structure, which DFT may not use (12 atoms): 8 s on 4 vCPUs (Intel Xeon).", "The learned potential PET-OMat, screening and relaxations of candidate slabs, 3 runs (at most 112 atoms): from 48 s (1 face) to 4.1 min (12 faces) on 16 vCPUs (AMD EPYC), summing to 6.4 min.", "r²SCAN relaxation in a fixed cell, 6 runs (cell with vacuum): from 20 s (24 atoms, 49 k-points, 4 steps) to 4.4 min (72 atoms, 16 k-points, 8 steps) on 16 vCPUs, summing to 8.6 min.", "r²SCAN single point, 10 runs: from 15 s (12 atoms, 980 k-points) to 2.9 min (36 atoms, 60 k-points, cell with vacuum) on 16 vCPUs, summing to 10 min.", "r²SCAN single point (12 atoms, 800 k-points): 31 s on 4 vCPUs (Intel Xeon).", "Together these used 6.8 vCPU-hours.", "These runs were for 6 cuts of its faces together."]}}